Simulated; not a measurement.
{"formula": "ScRh3C", "space_group": "Pm-3m", "property": "surface energy and work function", "of": {"face": "(1 1 0)", "termination": "half a plane of Rh, with ScRhC at 1.44 Å beneath it as cut"}, "method": {"name": "r²SCAN on a slab", "program": "dft", "known_error": "In our r²SCAN tests, work functions were 0.2 eV too low on average and up to 0.7 (37 faces of 16 crystals), and five elements' mean surface energies within 21% of measurement; compounds' are untested."}, "notes": ["The surface stress is rough: in our test on one face of a metal, it went from 0.8 to 1.9 N/m with the mesh and the thickness.", "The cut leaves half of one plane on each side, and a face that ends in a whole plane can have very different values.", "The cut breaks 25.6 Rh–Rh (2.88 Å), 25.6 Sc–Rh (2.88 Å) and 8.5 Rh–C (2.03 Å) bonds per nm², for the two new faces together.", "The slab is bare and stoichiometric. A learned potential (PET-OMat) chose its cut and starting positions, from which r²SCAN relaxed it. A reconstruction may have been missed, and no other thickness was tried."], "structure": {"cell": {"a": 4.069}, "sites": [["Sc", "1a", 0, 0, 0], ["Rh", "3c", 0, 0.5, 0.5], ["C", "1b", 0.5, 0.5, 0.5]], "relaxed_in": "r²SCAN", "starting_structure": "a calculated one from the Materials Project", "slab": {"atoms": 50, "thickness_A": 14.4, "surface_cell": {"a": 5.75, "b": 8.14, "gamma": 90.0}}}, "values": {"surface_energy_J_per_m2": 2.12, "work_function_eV": 4.0, "tensile_surface_stress_averaged_over_directions_N_per_m": 2.1, "outer_atoms_move_out_from_slab_middle_A": {"Rh": -0.21}}, "ground_state": {"method": "r²SCAN", "program": "dft", "energy_above_hull_meV_per_atom": 75, "magnetic_order": "none"}, "notes_on_the_results": {"notes": ["Another cut of this face gives 2.3 J/m², as the mean of its two sides."]}, "run_times": {"this_property": ["The learned potential PET-OMat, first guess at the structure, which DFT may not use (5 atoms): 6 s on 4 vCPUs (Intel Xeon).", "The learned potential PET-OMat, screening and relaxations of candidate slabs, 3 runs (at most 112 atoms): from 40 s (1 face) to 2.4 min (7 faces) on 16 vCPUs (AMD EPYC), summing to 4.0 min.", "r²SCAN relaxation in a fixed cell, 5 runs (cell with vacuum): from 22 s (20 atoms, 81 k-points, 6 steps) to 93 s (60 atoms, 28 k-points, 6 steps) on 16 vCPUs (AMD EPYC), summing to 4.1 min.", "r²SCAN single point, 7 runs: from 17 s (20 atoms, 196 k-points, cell with vacuum) to 93 s (60 atoms, 60 k-points, cell with vacuum) on 16 vCPUs (AMD EPYC), summing to 4.9 min.", "r²SCAN single point, 3 runs (5 atoms): from 13 s (3,136 k-points) to 31 s (3,220 k-points) on 4 vCPUs (AMD EPYC), summing to 72 s.", "Together these used 3.6 vCPU-hours.", "These runs were for 5 cuts of its faces together."]}}